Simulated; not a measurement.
{"material": "amorphous Si₉₀Ca₁₀ oxide", "family": "silicate glasses and oxynitrides", "design": {"base": "Si", "second": "Ca", "second_percent": 10, "third": null, "third_percent": 0, "fourth": null, "fourth_percent": 0, "nitrogen": 0}, "nominal_atomic_percent": {"Ca": 3.45, "O": 65.52, "Si": 31.03}, "method": "One cell of this glass, which learned potentials quenched from the melt and DFT then relaxed. One cell's values scatter about the glass's. Springs kept the hot anions from pairing. So fast a quench leaves more disorder than a real glass has, and the composition may really crystallise or unmix. VASP then calculated the cells in r²SCAN+rVV10 at one k-point, without spin. A cell counts as relaxed if no force is over 0.15 eV/Å. A learned potential proposes how the ions follow a strain or a field, and directions in which it slides are pinned. That can leave one cell's modulus a fifth too high. The moduli are Voigt's averages, an upper bound. Neighbours are counted within 1.32 times the cation's usual distance to its three nearest anions, and their means are over the cations. The mean bond length averages each kind of bond's median. The formation energy is from the elements' crystals and molecules, whose runs had their own cutoff and k-meshes, with no correction. The electrons' responses are plain r²SCAN's. The spectrum is of independent electrons on a finer mesh, with the empty bands raised by HSE06's shift. Tauc's line is fitted where α is 30,000 to 200,000 per cm, and no gap is given where it ends well below the cells' lowest transitions. The index is at 633 nm, from ε∞ in a finite field, with that spectrum's dispersion.", "check_against_measurements": {"summary": "Against measurements on dense films and bulk glasses of oxides and oxynitrides, this method's mean error, and its root-mean-square error in a change, were: density 1% low and 5% (45 cases); Young's modulus 18% low and 21% (29 cases); index 1% high and 3% (34 cases); dielectric constant κ 3% low and 37% (76 cases); Tauc gap 13% low and 23% (31 cases, and 1 with no value). Over amorphous materials of all sorts, they were 1% high and 2% for 50 bond lengths, and 1% high and 13% for 53 coordination numbers. No formation energy or thermal conductivity was compared.", "properties": {"density": {"bar": "met", "least_change_taken_as_resolved": "12%"}, "Young's modulus": {"bar": "missed, with an error in a change of 21% (23% among films), against a bar of 11% and 64% for predicting no change", "least_change_taken_as_resolved": "26%"}, "refractive index": {"bar": "missed, with an error in a change of 4.1% among films, against a bar of 3.5% and 19% for predicting no change", "least_change_taken_as_resolved": "7%"}, "dielectric constant κ": {"bar": "missed, with an error in a change of 37% (45% among films), against a bar of 15% and 90% for predicting no change", "least_change_taken_as_resolved": "45%"}, "Tauc gap": {"bar": "missed, with an error in a change of 23%, against a bar of 9% and 39% for predicting no change", "least_change_taken_as_resolved": "26%"}, "mean bond length": {"bar": "missed, with an error in a change of 2.7% among films, against a bar of 2% and 22% for predicting no change", "least_change_taken_as_resolved": "4%"}, "mean coordination number": {"bar": "missed, with an error in a change of 13% (15% among films), against a bar of 10% and 69% for predicting no change", "least_change_taken_as_resolved": "17%"}}}, "atoms_in_the_cell": {"Ca": 4, "O": 66, "Si": 31}, "density_g_per_cm3": 2.283, "youngs_modulus_gpa": 61.455, "mean_coordination": 4.114, "mean_bond_length_angstrom": 1.723, "formation_energy_ev_per_atom": -3.003, "bulk_modulus_gpa": 35.143, "shear_modulus_gpa": 25.425, "failures": [], "structure_from_the_learned_potential": {"cubic_cell_side_angstrom": 11.491, "positions_angstrom": {"Ca": [[4.479, 3.747, 6.976], [10.575, 10.071, 5.47], [3.783, 6.095, 1.264], [5.153, 0.415, 7.08]], "O": [[2.515, 0.117, 0.678], [1.956, 11.256, 3.242], [5.67, 0.469, 2.081], [0.203, 5.481, 7.569], [3.178, 9.047, 5.18], [8.253, 7.881, 2.343], [10.152, 3.547, 4.007], [9.899, 2.502, 8.479], [5.188, 7.012, 5.953], [9.449, 9.915, 0.865], [3.88, 1.845, 8.157], [8.497, 6.57, 7.65], [10.799, 7.818, 1.986], [7.616, 3.14, 4.257], [10.823, 0.679, 6.806], [10.854, 4.526, 9.881], [1.268, 1.922, 8.0], [1.527, 0.629, 5.615], [1.231, 4.047, 3.474], [6.924, 2.404, 0.751], [10.688, 7.717, 6.62], [10.569, 7.09, 9.221], [8.569, 1.711, 6.304], [2.944, 2.183, 3.937], [3.498, 6.744, 3.979], [4.354, 2.004, 0.37], [8.5, 10.331, 5.8], [1.192, 8.134, 3.721], [11.479, 0.195, 1.542], [6.34, 9.624, 1.057], [0.429, 3.019, 5.793], [3.718, 4.291, 2.403], [4.834, 4.617, 5.043], [5.185, 9.492, 10.218], [1.543, 6.146, 9.692], [6.145, 5.37, 7.869], [1.308, 9.425, 1.452], [9.264, 2.73, 11.029], [4.071, 10.079, 7.803], [3.967, 0.017, 4.975], [6.621, 10.316, 8.128], [8.754, 3.709, 1.909], [5.729, 7.902, 8.335], [8.286, 4.433, 9.199], [8.833, 0.148, 8.517], [1.763, 6.815, 1.433], [2.701, 4.008, 8.748], [8.476, 5.635, 3.716], [9.139, 9.084, 8.206], [6.177, 0.28, 11.007], [3.712, 6.14, 8.007], [6.032, 6.577, 3.441], [1.991, 2.518, 1.5], [4.716, 9.727, 3.153], [7.816, 9.867, 10.305], [7.24, 10.3, 3.443], [7.736, 8.035, 4.819], [1.71, 7.107, 6.025], [9.026, 1.012, 1.597], [3.963, 5.573, 10.635], [11.32, 5.563, 5.05], [6.086, 2.348, 6.378], [9.968, 10.14, 3.13], [8.052, 4.226, 6.557], [5.831, 9.836, 5.527], [2.201, 1.996, 10.382]], "Si": [[2.596, 0.701, 4.387], [0.078, 5.792, 9.166], [2.415, 7.709, 4.691], [9.685, 7.604, 7.963], [0.946, 7.956, 2.079], [5.243, 9.425, 8.585], [7.762, 5.143, 7.837], [7.373, 9.639, 4.951], [2.566, 2.382, 8.865], [7.611, 6.992, 3.576], [7.488, 2.85, 5.855], [1.46, 10.984, 1.717], [8.714, 4.043, 3.487], [8.119, 10.216, 8.752], [8.519, 2.446, 0.944], [5.754, 1.314, 0.688], [9.461, 1.264, 7.545], [2.556, 3.348, 2.811], [3.027, 5.496, 9.397], [4.412, 9.947, 4.739], [9.576, 3.547, 9.671], [5.167, 6.662, 7.528], [4.901, 6.103, 4.595], [0.67, 1.627, 6.562], [5.998, 10.415, 2.421], [2.767, 1.697, 0.357], [0.076, 4.033, 4.567], [0.261, 6.462, 6.296], [6.392, 10.168, 11.028], [9.553, 8.809, 2.079], [9.965, 11.198, 1.761]]}}, "structure_relaxed_by_dft": {"cubic_cell_side_angstrom": 11.492, "positions_angstrom": {"Ca": [[4.46, 3.754, 6.98], [10.601, 10.078, 5.45], [3.803, 6.095, 1.247], [5.159, 0.424, 7.076]], "O": [[2.515, 0.129, 0.689], [1.961, 11.256, 3.253], [5.669, 0.466, 2.084], [0.214, 5.484, 7.571], [3.184, 9.052, 5.198], [8.256, 7.874, 2.342], [10.148, 3.544, 4.018], [9.899, 2.501, 8.47], [5.181, 7.024, 5.946], [9.461, 9.904, 0.857], [3.876, 1.84, 8.155], [8.506, 6.564, 7.638], [10.811, 7.808, 1.996], [7.609, 3.122, 4.251], [10.819, 0.688, 6.787], [10.852, 4.524, 9.874], [1.263, 1.91, 8.009], [1.533, 0.654, 5.612], [1.24, 4.045, 3.498], [6.925, 2.408, 0.748], [10.693, 7.72, 6.618], [10.577, 7.096, 9.218], [8.549, 1.704, 6.308], [2.964, 2.188, 3.934], [3.497, 6.762, 3.972], [4.354, 2.015, 0.377], [8.529, 10.326, 5.796], [1.19, 8.153, 3.734], [11.482, 0.187, 1.555], [6.333, 9.622, 1.058], [0.42, 3.037, 5.812], [3.73, 4.317, 2.422], [4.819, 4.628, 5.056], [5.173, 9.499, 10.211], [1.548, 6.139, 9.7], [6.147, 5.379, 7.861], [1.324, 9.42, 1.463], [9.261, 2.727, 11.023], [4.063, 10.091, 7.786], [3.976, 0.021, 4.979], [6.615, 10.325, 8.13], [8.761, 3.703, 1.91], [5.716, 7.909, 8.332], [8.279, 4.424, 9.191], [8.843, 0.142, 8.518], [1.782, 6.805, 1.454], [2.693, 4.004, 8.74], [8.466, 5.625, 3.724], [9.124, 9.076, 8.205], [6.166, 0.282, 11.014], [3.708, 6.135, 8.002], [6.03, 6.584, 3.443], [1.998, 2.538, 1.51], [4.718, 9.721, 3.163], [7.808, 9.873, 10.308], [7.246, 10.295, 3.445], [7.742, 8.034, 4.821], [1.721, 7.092, 6.026], [9.024, 1.004, 1.591], [3.98, 5.551, 10.625], [11.31, 5.573, 5.049], [6.073, 2.365, 6.392], [9.966, 10.132, 3.127], [8.051, 4.227, 6.542], [5.846, 9.84, 5.534], [2.204, 2.005, 10.389]], "Si": [[2.608, 0.708, 4.388], [0.08, 5.793, 9.171], [2.416, 7.722, 4.697], [9.687, 7.606, 7.96], [0.958, 7.952, 2.088], [5.23, 9.435, 8.578], [7.763, 5.141, 7.827], [7.39, 9.641, 4.955], [2.562, 2.377, 8.868], [7.612, 6.99, 3.577], [7.478, 2.847, 5.851], [1.465, 10.982, 1.725], [8.709, 4.035, 3.488], [8.115, 10.216, 8.753], [8.523, 2.443, 0.941], [5.753, 1.32, 0.695], [9.457, 1.259, 7.54], [2.567, 3.365, 2.822], [3.028, 5.488, 9.393], [4.422, 9.947, 4.753], [9.573, 3.544, 9.666], [5.162, 6.666, 7.521], [4.894, 6.111, 4.587], [0.665, 1.638, 6.565], [5.999, 10.411, 2.426], [2.767, 1.708, 0.366], [0.068, 4.04, 4.574], [0.263, 6.465, 6.297], [6.382, 10.168, 11.029], [9.561, 8.796, 2.073], [9.964, 11.19, 1.758]]}}, "run_times": ["melt and quench on the learned potential PET-MAD-S 1.6 (with VASP's single points, to correct its pressure), 6 runs (99 to 101 atoms): 4,121 to 7,444 s each on 4 vCPUs (AMD EPYC).", "r²SCAN+rVV10 relaxation in VASP, 6 runs (99 to 101 atoms): 360 to 2,200 s each on 16 vCPUs (AMD EPYC, Intel Xeon).", "r²SCAN response to a field in VASP, 4 runs (99 to 101 atoms): 1,130 to 4,479 s each on 16 vCPUs (AMD EPYC).", "r²SCAN response to a field in VASP (again, by damped steps, as the Born charges had missed their sum rule) (99 atoms): 1,224 s on 16 vCPUs (Intel Xeon).", "r²SCAN+rVV10 force constants in VASP, 4 runs (99 to 101 atoms): 566 to 711 s each on 16 vCPUs (AMD EPYC, Intel Xeon).", "r²SCAN+rVV10 elastic constants in VASP, 6 runs (99 to 101 atoms): 735 to 1,186 s each on 16 vCPUs (AMD EPYC, Intel Xeon).", "HSE06 levels in VASP, 4 runs (99 to 101 atoms): 142 to 227 s each on 16 vCPUs (AMD EPYC, Intel Xeon).", "r²SCAN optical spectrum in VASP, 4 runs (99 to 101 atoms): 424 to 1,282 s each on 16 vCPUs (AMD EPYC, Intel Xeon)."]}